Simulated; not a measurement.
{"formula": "CsHF3", "space_group": "P2_1/c", "property": "effective masses", "method": {"name": "r²SCAN without spin–orbit coupling or phonons, as the bare bands' conductivity masses, averaged over each edge's carriers at 300 K", "program": "The DFT code and BoltzTraP2 26.3.1"}, "notes": ["A carrier's mass is the harmonic mean over directions.", "The distance to the next band is the least at one k-point, among the states within 0.1 eV of the edge.", "A density-of-states mass gives the effective density of states at 300 K, and can lie under the conductivity mass where a band isn't parabolic.", "Values are capped at 50 mₑ. A heavier mass is only rough, and the interpolation's noise can make it far too light.", "Coordinates of k are in the reciprocal axes of the conventional cell.", "The remaining notes are on the crystal's structure and ground state.", "The gap of a halide in r²SCAN is typically 25 to 35% too narrow, by our tests."], "caution": "Some of these results are doubtful; see the notes after them.", "structure": {"cell": {"a": 5.436, "b": 7.286, "c": 10.335, "beta": 111.4}, "sites": [["Cs", "4e", 0.2214, 0.2296, 0.1418], ["H", "4e", 0.195, 0.7218, 0.1483], ["F", "4e", 0.0955, 0.6254, 0.1884], ["F", "4e", 0.3084, 0.6679, 0.5994], ["F", "4e", 0.4509, 0.5855, 0.0243]], "relaxed_in": "r²SCAN", "starting_structure": "a calculated one from the Alexandria database"}, "values": {"electron_mass_mₑ": "over 50", "electron_masses_by_direction_mₑ": {"along b": "over 50", "at 4° from the normal to the bc plane": "over 50", "at 4° from c": "over 50"}, "electron_density_of_states_mass_mₑ": 43, "effective_density_of_conduction_states_at_300_K_per_cm3": 7e+21, "conduction_bottom_at": "zone-boundary point k = (0.5, 0, 0)", "distance_to_the_next_conduction_band_eV": 0.0, "hole_mass_mₑ": 10, "hole_masses_by_direction_mₑ": {"along b": 3.8, "at 29° from [101]": 37, "at 8° from [10−1]": "over 50"}, "hole_density_of_states_mass_mₑ": 22, "effective_density_of_valence_states_at_300_K_per_cm3": 2.5e+21, "valence_top_at": "zone-boundary point k = (0.5, 0.5, 0)", "distance_to_the_next_valence_band_eV": 0.0}, "ground_state": {"method": "r²SCAN", "program": "dft", "energy_above_hull_meV_per_atom": 20, "magnetic_order": "none"}, "notes_on_the_results": {"notes": ["Electrons, whose edge lies at the zone-boundary point k = (0.5, 0, 0): 250 mₑ along b, 1300 at 4° from the normal to the bc plane and 5300 at 4° from c, with a harmonic mean of 600. Their density-of-states mass, with all bands and valleys, is 42.5 mₑ. At the edge's own wavevector, the next band lies 0.01 eV higher. Among the states within 0.1 eV of the edge, that vertical distance falls to zero.", "Holes, whose edge lies at the zone-boundary point k = (0.5, 0.5, 0): 3.76 mₑ along b, 36.8 at 29° from [101] and 160 at 8° from [10−1], with a harmonic mean of 10.0. Their density-of-states mass, with all bands and valleys, is 21.5 mₑ. Two bands meet at the edge, to within 5 meV."], "on_the_method": {"known_error": "We have no test on bands as narrow as its electrons' and holes', whose masses depend strongly on the functional, and whose real carriers often hop as small polarons."}}, "run_times": {"this_property": ["r²SCAN single point with band energies, 5 runs (20 atoms, 30 k-points): from 10 s (bands at 294 k-points) to 37 s (bands at 320 k-points) on 16 vCPUs, summing to 86 s.", "r²SCAN single point with band energies (20 atoms, 30 k-points, bands at 1 k-point): 15 s on 4 vCPUs (Intel Xeon).", "BoltzTraP2, band interpolation and Boltzmann transport (20 atoms, 14 bands, 489 irreducible k-points): 7 s on 4 vCPUs (Intel Xeon).", "Together these used 24 vCPU-minutes."]}}